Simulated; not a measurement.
{"title": "On bare rutile SnO₂(110), Htfac hands one tfac to one Sn atom, while the rest of it bonds to an O atom", "sort": "barrier of a ligand's transfer to an oxide", "process": "A model of a step in thermal atomic layer etching. Materials and reagents are varied systematically, so this pair needn't be a known or workable etch.", "equation": "O* + Htfac → O–H* + tfac*", "notation": "A star marks what is bound to the surface. Each gas is the one written molecule, though some would condense or form dimers, as those of Al and Ga do strongly. tfac is trifluoroacetylacetonate.", "surface": "bare rutile SnO₂(110). The reacting atom is one of the top Sn atoms, chosen for its low coordination. It starts with 5 O as neighbours. Only paths that hand the ligand to that atom were searched.", "series": [{"series": "On oxides, Htfac hands one tfac to a metal atom, while the rest of it bonds to an O atom", "what_changes": "the surface", "here": "bare rutile SnO₂(110)"}, {"series": "On the (110) face of a rutile dioxide, Htfac hands one tfac to a metal atom, while the rest of it bonds to an O atom", "what_changes": "the compound", "here": "SnO₂"}, {"series": "On bare rutile SnO₂(110), HL hands one L to one Sn atom, while the rest of it bonds to an O atom", "what_changes": "the ligand L", "here": "tfac"}], "method": {"slab": "The slab was cut from the bulk crystal, with 4 trilayers, of which the lowest 2 are held. Its back is bare and relaxed. For this record DFT relaxed all but the 72 held atoms of the slab's 144 (Sn₄₈O₉₆), in a periodic cell of 11.71 by 11.71 Å at 70° (1.29 nm²) that is 30 Å high.", "dft": "Plane-wave PAW DFT, with a cutoff of 570 eV (around which the plane waves fade out), the Γ point alone, Gaussian smearing of 0.02 eV and a dipole correction. Each gas is one molecule in a box, at the same cutoff. Structures were converged on r²SCAN+rVV10's own forces, to 0.03 eV/Å unless a doubt says otherwise, by our optimiser, in which a learned potential only chooses the next point. Each energy is then a single point with a search for lower electronic states, magnetic ones included. The values in HSE06-D3(BJ), rev-vdW-DF2, RPBE and ωB97M-V are such single points on r²SCAN+rVV10's structures, and not those methods' own minima or saddles. RPBE has no dispersion term, so can put a state that dispersion binds, as it does a large adsorbed molecule, far too high.", "search": "Paths were searched with the potential PET-MAD (PET-MAD-S 1.6, learned from r²SCAN without spin), with D3(BJ) added. From 16 choices of reacting atoms it relaxed 221 poses with the bonds half made, tried to climb from 36 of them to saddles, and drove the bonds from 20 other starts, and found 21 paths, repeats included. The choices were of these sorts: H goes to a bridging O that isn't bonded to that Sn atom; H goes to a bridging O of the same Sn atom. One of the lowest paths was then tried in DFT. A lower path, or another reaction altogether, may exist. Any barrier between the gas and the path's start wasn't searched for in DFT."}, "known_errors": ["This sort of step hasn't been checked against measurements on surfaces.", "A search with twice the effort and another seed led DFT to a highest saddle or a product over 0.1 eV lower in 8 of 28 repeated cases (by up to 1.19 eV), and to another sort of outcome in 3. On bare oxides alone, it found a lower one in 4 of 7. A finer k-mesh changed 14 cases' energies by 0.003 eV on average (0.4% of their mean size), and by at most 0.01.", "Molecules and crystals passed our check of the changes between like cases, against measured or tabulated enthalpies, which include the vibrations that these energies lack. r²SCAN+rVV10's mean errors, with their shares of the enthalpies' mean size, were 0.17 eV (5%) for 19 sublimations of halides, 0.10 eV (9%) for 13 gaseous dimers and adducts, 0.31 eV (33%) for 9 gas reactions that each exchange two to four F for Cl (half of it from InF₃ alone) and 0.33 eV (35%) for 4 reactions that form gaseous acetylacetonates. In the first two groups its values mostly lie above the enthalpies. On r²SCAN+rVV10's structures the four shares were 4, 8, 50 and 52% in HSE06-D3(BJ); 11, 10, 39 and 46% in rev-vdW-DF2; 43, 42, 41 and 53% in RPBE; 4, 5, 35 and 24% in ωB97M-V.", "Energies are electronic ones, extrapolated to no smearing, with no zero-point, thermal or entropy terms and no spin–orbit coupling. They hold for this slab and coverage, and the slab's size wasn't varied for this case."], "doubts": ["Binding on this face changes with the number of layers. On the bare slab, split water is bound about 0.1 eV (6%) more weakly than with five or six.", "Some of these results are doubtful; see the notes after them."], "reacting_bonds": {"site_and_mechanism": "H goes to a bridging O that isn't bonded to that Sn atom", "bonds_to_form": ["O146–Sn116", "H145–O139"], "bonds_to_break": ["H145–O155"]}, "outcome": "No barrier was found along this path. DFT followed it downhill to the reacted state. It starts 0.05 eV below the reactants apart, with the gas's nearest atom 2.5 Å from one of the surface's. The gas can also stay whole, as the adsorbed complex, and the barrier from that is unknown.", "values": [{"quantity": "barrier from the path's start to its end", "definition": "No saddle was found, in r²SCAN+rVV10. The other methods didn't test that.", "eV": {"r²SCAN+rVV10": 0.0}}, {"quantity": "adsorption energy", "definition": "The energy of the adsorbed complex less that of the reactants apart. It's negative where the gas binds, before it reacts. Only places near the reacting sites were searched.", "eV": {"r²SCAN+rVV10": -1.95, "HSE06-D3(BJ)": -1.75, "rev-vdW-DF2": -1.46, "RPBE": 0.11, "ωB97M-V": -2.07}, "agreement": "The slab's 4 methods with dispersion agree on the sign, and span 0.61 eV, or 31% of r²SCAN+rVV10's value. RPBE, without dispersion, has the opposite sign to r²SCAN+rVV10."}, {"quantity": "reaction energy", "definition": "The energy of the path's end less that of the reactants apart. It's negative where the step releases energy. The product is the minimum in which this path ends, and may not be the lowest.", "eV": {"r²SCAN+rVV10": -3.18, "HSE06-D3(BJ)": -3.07, "rev-vdW-DF2": -2.49, "RPBE": -0.95, "ωB97M-V": -3.41}, "agreement": "The slab's 4 methods with dispersion agree on the sign, and span 0.92 eV, or 29% of r²SCAN+rVV10's value. RPBE, without dispersion, has the same sign as r²SCAN+rVV10."}], "states": {"about": "All of these are r²SCAN+rVV10's, unless a key names another method. An atom's number is its place in the cell, and a bonded neighbour is any atom within about 1.3 times the sum of the covalent radii, which at a saddle can be a mere contact. Energies count from the surface before the step, with any arriving gas far away. Stiff vibrations are the harmonic ones above 1300 cm⁻¹, of the atoms around the reacting bonds alone. A slab's gap and edges are those of the whole thin slab at its k-points, surface states and underside included, so they aren't the material's own. Where a molecule has no bound empty level, its LUMO is a state of its box. The dipole is the whole cell's, and is positive where its positive end is on top.", "in_order": [{"state": "the surface before the step", "is": "a minimum", "bonded_neighbours_Å": {"Sn116": "O104 1.98, O127 2.05, O128 2.05, O134 2.05, O133 2.05", "O139": "Sn126 1.98, Sn121 1.98"}, "bader_charges_e": {"Sn116": 2.53, "O139": -1.22}, "gap_eV": {"r²SCAN+rVV10": 1.44, "HSE06-D3(BJ)": 2.43}, "band_edges_from_the_vacuum_eV": {"r²SCAN+rVV10": {"highest_filled": -7.84, "lowest_empty": -6.4}, "HSE06-D3(BJ)": {"highest_filled": -8.65, "lowest_empty": -6.22}}, "dipole_e_Å": -0.02}, {"state": "the arriving gas", "is": "a molecule of C₅H₅O₂F₃", "lengths_Å": {"H145–O155": 1.02}, "stiff_vibrations_per_cm": [1361, 1567, 1639, 2763], "bonded_neighbours_Å": {"H145": "O155 1.02", "O146": "C147 1.24", "O155": "H145 1.02, C153 1.31"}, "bader_charges_e": {"H145": 0.65, "O146": -1.16, "O155": -1.19}, "homo_lumo_gap_eV": {"r²SCAN+rVV10": 3.8, "HSE06-D3(BJ)": 4.66}}, {"state": "the adsorbed complex", "is": "a minimum off the path, the lowest that was found with the gas whole, which may lie at another site", "energy_eV": -1.95, "lengths_Å": {"H145–O155": 1.0, "O146–Sn116": 2.24, "O155–Sn117": 2.43}, "stiff_vibrations_per_cm": [1503, 1517, 3083], "bonded_neighbours_Å": {"Sn116": "O104 2.03, O127 2.05, O134 2.06, O128 2.06, O133 2.06, O146 2.24", "Sn117": "O105 2.00, O128 2.04, O134 2.05, O135 2.05, O129 2.05, O155 2.43", "H145": "O155 1.00", "O146": "C147 1.27, Sn116 2.24", "O155": "H145 1.00, C153 1.35, Sn117 2.43"}, "bader_charges_e": {"Sn116": 2.61, "Sn117": 2.57, "H145": 0.65, "O146": -1.24, "O155": -1.21, "sum over the atoms from the gas": 0.04}, "gap_eV": {"r²SCAN+rVV10": 1.5, "HSE06-D3(BJ)": 2.49}, "dipole_e_Å": 0.72, "other_bonds_since_the_reactants": "Sn117–O155 formed"}, {"state": "the path's start", "is": "no minimum, but the point from which DFT's free relaxation began, as the potential's search placed it", "energy_eV": -0.05, "lengths_Å": {"O146–Sn116": 3.63, "H145–O139": 2.53, "H145–O155": 0.97}}, {"state": "the path's end", "is": "a minimum", "energy_eV": -3.18, "lengths_Å": {"O146–Sn116": 2.09, "H145–O139": 0.97, "H145–O155": 2.48}, "stiff_vibrations_per_cm": [1374, 1558, 3746], "bonded_neighbours_Å": {"Sn116": "O127 2.05, O104 2.06, O133 2.06, O134 2.07, O128 2.08, O146 2.09", "O139": "H145 0.97, Sn126 2.12, Sn121 2.12", "H145": "O139 0.97", "O146": "C147 1.27, Sn116 2.09", "O155": "C153 1.29, Sn115 2.09"}, "bader_charges_e": {"Sn116": 2.63, "O139": -1.26, "H145": 0.62, "O146": -1.25, "O155": -1.28, "sum over the atoms from the gas": -0.09}, "gap_eV": {"r²SCAN+rVV10": 1.36, "HSE06-D3(BJ)": 2.08}, "dipole_e_Å": 0.5, "other_bonds_since_the_reactants": "Sn115–O155 formed"}]}, "structures": {"about": "Positions in Å of the reacting groups and the atoms that hold them, with the vacuum along +z. The minima and saddles are r²SCAN+rVV10's. The slab is periodic in its plane, so two bonded atoms may be printed a cell apart.", "the path's start": "O104 12.41 4.58 15.36; Sn115 9.78 2.74 17.33; Sn116 12.40 4.57 17.37; Sn121 13.01 0.91 17.74; Sn126 10.39 -0.93 17.72; O127 10.37 4.68 17.60; O128 13.00 6.52 17.62; O133 11.81 2.63 17.61; O134 14.43 4.47 17.62; O139 11.71 -0.03 18.91; H145 11.43 0.49 21.37; O146 11.69 4.12 20.90; C147 11.39 4.21 22.08; C148 11.36 5.63 22.72; F149 12.19 5.68 23.79; F150 11.72 6.58 21.87; F151 10.12 5.92 23.17; C152 11.06 3.17 23.01; C153 11.09 1.84 22.72; C154 10.73 0.78 23.70; O155 11.48 1.45 21.51; H156 10.76 3.46 24.01; H157 9.99 0.10 23.28; H158 11.62 0.18 23.94; H159 10.34 1.20 24.62", "the path's end": "O104 12.43 4.59 15.39; Sn115 9.78 2.76 17.43; Sn116 12.40 4.57 17.45; Sn121 13.07 0.98 17.57; Sn126 10.33 -0.95 17.59; O127 10.36 4.71 17.42; O128 13.02 6.56 17.51; O133 11.83 2.59 17.38; O134 14.47 4.49 17.56; O139 11.69 0.04 18.89; H145 11.30 0.61 19.56; O146 12.30 4.49 19.53; C147 11.55 5.01 20.42; C148 12.25 6.09 21.25; F149 12.97 5.49 22.22; F150 13.11 6.80 20.51; F151 11.41 6.94 21.84; C152 10.28 4.62 20.84; C153 9.54 3.51 20.41; C154 8.26 3.18 21.09; O155 9.95 2.69 19.50; H156 9.84 5.22 21.62; H157 7.45 3.18 20.35; H158 8.33 2.16 21.49; H159 8.01 3.87 21.88"}, "notes_on_the_results": {"doubts": ["At the path's start the molecule's own hydrogen bond is already open. The barrier to that opening wasn't calculated, so this doesn't show that the gas reacts with none."]}, "run_times": ["search for a molecule's low forms with the learned potential OrbMol-v2 (15 atoms): 101 s on 8 vCPUs (AMD EPYC).", "search for the step's paths with the learned potential PET-MAD and D3(BJ) (159 atoms): 5,552 s on 16 vCPUs (AMD EPYC).", "r²SCAN+rVV10 relaxation, with the learned potential PET-MAD choosing the steps, 8 runs (144 to 159 atoms): 55 to 489 s each on 16 vCPUs (AMD EPYC, Intel Xeon).", "r²SCAN+rVV10 single point, with a search for lower electronic states, 10 runs (144 to 159 atoms): 75 to 272 s each on 16 vCPUs (AMD EPYC, Intel Xeon).", "r²SCAN+rVV10 relaxation of a molecule in the DFT code, with the learned potential PET-MAD choosing the steps (15 atoms): 207 s on 8 vCPUs (Intel Xeon).", "r²SCAN+rVV10 single point of a molecule in the DFT code, with a search for lower electronic states (15 atoms): 65 s on 8 vCPUs (AMD EPYC).", "r²SCAN+rVV10 search for saddles and their ends in the DFT code, with the learned potential PET-MAD choosing the steps (159 atoms): 310 s on 16 vCPUs (AMD EPYC).", "rev-vdW-DF2 single point of a molecule in the DFT code, with a search for lower electronic states (15 atoms): 43 s on 8 vCPUs (Intel Xeon).", "RPBE single point of a molecule in the DFT code, with a search for lower electronic states (15 atoms): 17 s on 8 vCPUs (AMD EPYC).", "HSE06-D3(BJ) single point of a molecule in the DFT code, with a search for lower electronic states, 2 runs (15 atoms): 9 to 19 s each on one H200.", "ωB97M-V single point of a molecule in the DFT code, with a search for lower electronic states, 2 runs (15 atoms): 18 to 22 s each on one H200.", "rev-vdW-DF2 single point, with a search for lower electronic states, 3 runs (144 to 159 atoms): 55 to 159 s each on 16 vCPUs (AMD EPYC, Intel Xeon).", "RPBE single point, with a search for lower electronic states, 3 runs (144 to 159 atoms): 53 to 137 s each on 16 vCPUs (AMD EPYC, Intel Xeon).", "HSE06-D3(BJ) single point, with a search for lower electronic states (144 atoms): 16 s on one H100.", "ωB97M-V single point, with a search for lower electronic states (144 atoms): 32 s on one H100.", "rev-vdW-DF2 single points on 2 structures in the DFT code, with a search for lower electronic states (159 atoms): 229 s on 16 vCPUs (AMD EPYC).", "RPBE single points on 2 structures in the DFT code, with a search for lower electronic states (159 atoms): 242 s on 16 vCPUs (Intel Xeon).", "HSE06-D3(BJ) single points on 2 structures in the DFT code, with a search for lower electronic states (159 atoms): 37 s on one H100.", "ωB97M-V single points on 2 structures in the DFT code, with a search for lower electronic states (159 atoms): 103 s on one H100.", "r²SCAN+rVV10 force constants by finite differences in the DFT code, 3 runs (144 to 159 atoms): 552 to 3,288 s each on 16 vCPUs (AMD EPYC, AMD EPYC 9755, Intel Xeon).", "r²SCAN+rVV10 force constants by finite differences in the DFT code (15 atoms): 349 s on 8 vCPUs (Intel Xeon).", "search for low forms with the learned potential PET-MAD and D3(BJ), 4 runs (147 to 159 atoms): 2,015 to 3,445 s each on 16 vCPUs (AMD EPYC, Intel Xeon).", "search for low forms with the learned potential PET-MAD and D3(BJ) (144 atoms): 1,638 s on 32 vCPUs (Intel Xeon).", "HSE06-D3(BJ) single point, with a search for lower electronic states (144 atoms): 14 s on one H200.", "ωB97M-V single point, with a search for lower electronic states (144 atoms): 31 s on one H200.", "HSE06-D3(BJ) single point, with a search for lower electronic states (159 atoms): 572 s on 16 vCPUs (AMD EPYC).", "ωB97M-V single point, with a search for lower electronic states (159 atoms): 2,039 s on 16 vCPUs (Intel Xeon).", "r²SCAN+rVV10 relaxation of a molecule in the DFT code, with the learned potential OrbMol-v2 choosing the steps (15 atoms): 47 s on 16 vCPUs (AMD EPYC).", "r²SCAN+rVV10 single point of a molecule in the DFT code, with a search for lower electronic states (15 atoms): 43 s on 16 vCPUs (AMD EPYC).", "rev-vdW-DF2 single point of a molecule in the DFT code, with a search for lower electronic states (15 atoms): 20 s on 16 vCPUs (AMD EPYC).", "RPBE single point of a molecule in the DFT code, with a search for lower electronic states (15 atoms): 10 s on 16 vCPUs (AMD EPYC)."]}